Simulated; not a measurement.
{"material": "amorphous Ge₄₄As₂₆Se₂₀Te₁₀", "family": "selector and phase-change alloys", "design": {"base": "Ge", "second": "Te", "second_percent": 10, "third": "Se", "third_percent": 20, "fourth": "As", "fourth_percent": 26}, "nominal_atomic_percent": {"As": 26.0, "Ge": 44.0, "Se": 20.0, "Te": 10.0}, "method": "One cell of this glass, which learned potentials quenched from the melt and DFT then relaxed. One cell's values scatter about the glass's. The melts were cooled under a load, which was chosen to bring six trial glasses near their measured densities. So fast a quench leaves more disorder than a real glass has, and the composition may really crystallise or unmix. The cells were relaxed in r²SCAN+rVV10 at one k-point, without spin, first by VASP and then more tightly by our DFT code, which moved this cell's atoms by up to 1.26 Å. The density, the neighbours, the spectrum and HSE06's levels are our DFT code's, of the cells as it left them. The moduli, the formation energy and any dielectric constant are VASP's, of the cells as VASP had left them. A cell counts as relaxed if no force is over 0.15 eV/Å. A learned potential proposes how the ions follow a strain or a field, and directions in which it slides are pinned. That can leave one cell's modulus a fifth too high. The moduli are Voigt's averages, an upper bound. Neighbours are counted within 0.4 Å of the sum of their covalent radii but not across four-membered rings, and their means are over the atoms. The mean bond length averages each kind of bond's median. The formation energy is from the elements' crystals and molecules, whose runs had their own cutoff and k-meshes, with no correction. The electrons' responses are plain r²SCAN's. The spectrum is our DFT code's, of independent electrons on a 2×2×2 mesh, with the empty bands raised by HSE06's shift. Tauc's line is fitted where α is 100,000 to 400,000 per cm. The index is at 1550 nm, from that spectrum alone. The index leaves out the defects' absorption, below the Tauc gap or under 0.25 eV in r²SCAN. A nearly gapless cell's index can be a fifth from the others'. In plain r²SCAN this cell's gap is 0.60 eV at Γ, but 0.39 eV on the spectrum's mesh, so a gap at Γ overstates its band gap.", "check_against_measurements": {"summary": "Against measurements on chalcogenide films and glasses, this method's mean error, and its root-mean-square error in a change, were: density 3% low and 4% (32 cases, and 1 with no value); Young's modulus 14% low and 20% (32 cases); index 7% high and 11% (18 cases); dielectric constant κ 4% high and 24% (8 cases, and 2 with no value); Tauc gap 22% low and 29% (27 cases). Over amorphous materials of all sorts, they were 1% high and 2% for 50 bond lengths, and 1% high and 13% for 53 coordination numbers. Between like materials the Tauc gap did no better than predicting no change. There were too few cases to judge dielectric constant κ. No formation energy or thermal conductivity was compared. The check didn't have our DFT code's relaxation, spectra and levels, so the errors with those are untested.", "properties": {"density": {"bar": "met", "least_change_taken_as_resolved": "10%"}, "Young's modulus": {"bar": "missed, with an error in a change of 20%, against a bar of 13% and 44% for predicting no change", "least_change_taken_as_resolved": "22%"}, "refractive index": {"bar": "missed, with an error in a change of 11%, against a bar of 3.5% and 22% for predicting no change", "least_change_taken_as_resolved": "13%"}, "mean bond length": {"bar": "missed, with an error in a change of 2.7% among films, against a bar of 2% and 22% for predicting no change", "least_change_taken_as_resolved": "4%"}, "mean coordination number": {"bar": "missed, with an error in a change of 13% (15% among films), against a bar of 10% and 69% for predicting no change", "least_change_taken_as_resolved": "17%"}}, "failed": {"Tauc gap, between like materials": "an error in a change of 29%, against a bar of 9% and 24% for predicting no change"}}, "atoms_in_the_cell": {"As": 26, "Ge": 44, "Se": 20, "Te": 10}, "density_g_per_cm3": 5.065, "youngs_modulus_gpa": null, "mean_coordination": 3.2, "mean_bond_length_angstrom": 2.514, "formation_energy_ev_per_atom": 0.037, "refractive_index": 4.654, "tauc_gap_ev": null, "bulk_modulus_gpa": null, "shear_modulus_gpa": null, "hse06_gap_between_levels_at_gamma_ev": 0.82, "failures": ["It gave no response to a field. As VASP had left it, its gap in r²SCAN is under 0.25 eV, which is too narrow for a finite field."], "structure_from_the_learned_potential": {"cubic_cell_side_angstrom": 13.856, "positions_angstrom": {"As": [[2.252, 9.498, 6.186], [10.85, 5.493, 1.012], [9.939, 8.454, 13.537], [10.573, 4.345, 6.707], [8.646, 5.045, 2.081], [0.307, 4.27, 5.209], [11.476, 12.006, 6.775], [4.139, 7.0, 4.286], [9.973, 11.113, 8.505], [12.841, 9.866, 1.348], [11.722, 3.316, 1.918], [4.609, 8.73, 6.015], [8.943, 2.929, 9.699], [2.747, 3.885, 5.751], [9.909, 10.856, 13.085], [3.063, 2.327, 0.571], [8.228, 7.23, 3.216], [11.106, 11.641, 1.311], [1.728, 1.537, 2.504], [10.896, 8.44, 2.047], [8.788, 0.738, 6.776], [10.499, 1.285, 8.504], [5.414, 3.173, 7.208], [1.019, 4.111, 9.651], [11.588, 1.724, 0.011], [6.781, 8.689, 1.766]], "Ge": [[3.635, 10.905, 13.304], [1.573, 4.101, 13.578], [13.645, 9.603, 8.796], [10.087, 13.167, 9.918], [13.354, 10.086, 3.765], [6.609, 0.038, 2.857], [5.879, 3.339, 13.613], [5.77, 5.355, 8.366], [3.511, 13.524, 6.007], [2.595, 11.519, 4.871], [4.239, 11.055, 3.161], [7.546, 7.716, 13.411], [0.207, 3.532, 2.861], [12.227, 10.813, 12.007], [11.261, 10.132, 5.145], [6.634, 3.667, 5.126], [5.975, 7.524, 11.437], [7.432, 11.039, 2.623], [7.629, 5.224, 13.673], [6.031, 10.594, 4.782], [7.196, 1.827, 8.323], [8.112, 13.523, 11.411], [3.276, 1.773, 4.551], [4.389, 8.687, 2.509], [4.231, 6.631, 12.976], [9.421, 6.414, 7.604], [12.978, 5.877, 9.713], [10.875, 6.844, 11.358], [6.451, 6.118, 4.536], [3.963, 8.503, 9.834], [9.815, 10.405, 3.103], [1.565, 9.008, 10.489], [2.672, 5.224, 11.602], [7.52, 12.198, 13.574], [11.025, 7.882, 6.276], [12.395, 13.791, 1.537], [13.729, 2.449, 12.791], [6.762, 5.173, 10.698], [8.997, 2.837, 5.495], [1.005, 13.02, 1.522], [1.565, 2.687, 7.589], [3.653, 12.554, 1.31], [10.102, 2.078, 3.368], [6.277, 11.416, 8.438]], "Se": [[5.879, 12.67, 6.187], [10.098, 4.797, 12.654], [13.489, 2.196, 6.225], [8.862, 7.046, 9.852], [0.478, 12.325, 4.093], [1.224, 8.489, 4.132], [13.691, 11.672, 7.649], [11.656, 0.348, 3.834], [13.087, 2.675, 10.502], [3.928, 10.642, 8.605], [7.106, 6.913, 6.824], [5.349, 2.472, 3.413], [4.691, 3.647, 11.387], [8.553, 1.966, 11.858], [11.406, 9.668, 9.863], [12.053, 13.145, 11.276], [4.98, 5.374, 1.035], [5.601, 13.809, 0.589], [0.925, 5.423, 1.615], [0.338, 7.227, 11.521]], "Te": [[5.877, 10.754, 11.995], [3.371, 6.473, 8.155], [8.548, 1.27, 1.476], [13.442, 7.386, 7.373], [1.852, 0.684, 12.751], [2.814, 8.498, 0.396], [1.571, 11.292, 11.764], [11.086, 5.871, 4.582], [2.589, 0.381, 8.336], [5.989, 13.831, 9.835]]}}, "structure_relaxed_by_dft": {"cubic_cell_side_angstrom": 13.79, "positions_angstrom": {"As": [[2.29, 9.499, 6.256], [10.897, 5.37, 1.143], [9.744, 8.377, 13.129], [10.489, 4.221, 6.784], [8.646, 5.008, 2.188], [0.239, 4.382, 5.233], [11.362, 11.868, 6.537], [4.365, 7.163, 4.459], [9.863, 11.0, 8.29], [12.929, 9.621, 1.338], [11.732, 3.199, 2.005], [4.741, 8.972, 6.091], [9.041, 2.816, 9.655], [2.674, 4.032, 5.889], [9.281, 10.331, 11.79], [2.99, 2.436, 0.635], [8.475, 7.269, 3.31], [11.561, 11.63, 0.837], [1.696, 1.633, 2.595], [10.564, 8.612, 1.684], [8.586, 0.64, 6.771], [10.433, 1.165, 8.368], [5.439, 3.285, 7.31], [0.893, 3.862, 9.622], [11.712, 1.607, 0.106], [7.005, 8.792, 1.813]], "Ge": [[3.404, 10.785, 13.26], [1.519, 4.152, 13.415], [13.503, 9.46, 8.662], [10.008, 13.0, 9.774], [13.132, 9.853, 3.817], [6.496, 13.553, 2.798], [5.773, 3.239, 13.584], [5.811, 5.471, 8.443], [3.325, 13.628, 5.903], [2.614, 11.464, 4.879], [4.358, 11.064, 3.248], [7.44, 7.668, 13.449], [0.302, 3.664, 2.886], [11.751, 10.898, 12.153], [10.836, 9.984, 4.923], [6.643, 3.736, 5.212], [5.75, 7.806, 11.62], [7.645, 11.348, 1.873], [7.47, 5.224, 0.029], [6.213, 10.81, 4.873], [7.144, 1.84, 8.381], [8.093, 13.474, 11.305], [3.24, 2.038, 4.526], [4.64, 8.721, 2.597], [4.043, 6.684, 13.016], [9.528, 6.338, 7.725], [12.965, 5.728, 9.657], [11.036, 6.767, 11.368], [6.659, 6.205, 4.709], [3.798, 8.628, 9.767], [9.963, 10.857, 2.577], [1.395, 8.94, 10.438], [2.678, 5.255, 11.445], [7.85, 11.735, 13.15], [11.182, 7.836, 6.47], [12.722, 13.693, 1.579], [13.716, 2.4, 12.641], [6.637, 5.487, 10.827], [8.935, 2.73, 5.478], [0.953, 12.171, 1.527], [1.419, 2.675, 7.535], [3.523, 12.395, 1.364], [10.081, 1.894, 3.363], [5.988, 11.548, 8.376]], "Se": [[5.665, 12.917, 6.236], [10.509, 4.665, 12.671], [13.44, 2.152, 5.983], [8.899, 6.736, 9.995], [0.452, 12.082, 4.035], [1.194, 8.376, 4.285], [13.556, 11.502, 7.454], [11.678, 0.169, 3.789], [12.929, 2.395, 10.376], [3.605, 10.852, 8.602], [7.219, 7.007, 6.993], [5.377, 2.594, 3.515], [4.774, 3.656, 11.355], [8.675, 1.94, 11.842], [11.22, 9.359, 9.439], [11.931, 13.109, 11.143], [5.087, 5.404, 1.065], [5.307, 0.016, 0.653], [0.774, 5.519, 1.47], [0.406, 7.067, 11.545]], "Te": [[5.678, 10.663, 11.9], [3.383, 6.504, 8.168], [8.459, 1.124, 1.493], [13.682, 7.07, 7.443], [2.01, 0.775, 12.639], [2.785, 8.504, 0.695], [1.14, 11.052, 11.948], [10.936, 5.783, 4.716], [2.452, 0.413, 8.297], [5.833, 0.108, 9.951]]}}, "structure_as_vasp_had_left_it": {"cubic_cell_side_angstrom": 13.817, "positions_angstrom": {"As": [[2.213, 9.48, 6.192], [10.842, 5.413, 0.949], [9.898, 8.268, 13.472], [10.532, 4.352, 6.849], [8.622, 4.981, 2.084], [0.224, 4.345, 5.101], [11.599, 12.123, 6.662], [4.222, 7.038, 4.385], [9.898, 11.285, 8.282], [12.819, 9.706, 1.309], [11.692, 3.244, 1.875], [4.642, 8.803, 6.08], [8.893, 2.95, 9.66], [2.638, 3.979, 5.8], [9.872, 10.635, 12.902], [3.044, 2.374, 0.491], [8.288, 7.201, 3.24], [11.119, 11.515, 1.106], [1.712, 1.56, 2.438], [10.8, 8.39, 2.047], [8.684, 0.684, 6.786], [10.454, 1.32, 8.456], [5.408, 3.227, 7.229], [0.842, 3.826, 9.614], [11.569, 1.643, 13.814], [6.848, 8.679, 1.818]], "Ge": [[3.645, 10.834, 13.333], [1.51, 4.094, 13.355], [13.503, 9.487, 8.738], [10.067, 13.171, 9.874], [13.252, 10.058, 3.757], [6.574, 0.155, 2.932], [5.769, 3.207, 13.443], [5.855, 5.394, 8.393], [3.514, 13.568, 5.984], [2.603, 11.517, 4.895], [4.276, 11.036, 3.217], [7.484, 7.746, 13.4], [0.225, 3.578, 2.752], [12.104, 10.591, 11.731], [11.14, 10.166, 5.134], [6.681, 3.692, 5.177], [5.864, 7.591, 11.445], [7.5, 11.106, 2.521], [7.395, 5.252, 13.771], [6.128, 10.639, 4.801], [7.122, 1.818, 8.339], [8.111, 13.503, 11.393], [3.235, 1.895, 4.513], [4.478, 8.668, 2.572], [4.104, 6.625, 12.903], [9.49, 6.469, 7.678], [12.991, 5.775, 9.732], [11.009, 6.83, 11.301], [6.531, 6.138, 4.64], [3.87, 8.532, 9.834], [9.846, 10.487, 2.972], [1.446, 8.957, 10.49], [2.618, 5.248, 11.399], [7.575, 12.219, 13.652], [11.24, 7.853, 6.394], [12.368, 13.682, 1.548], [13.687, 2.334, 12.664], [6.83, 5.234, 10.731], [9.009, 2.805, 5.544], [1.032, 12.926, 1.533], [1.367, 2.65, 7.458], [3.671, 12.525, 1.354], [10.085, 2.065, 3.382], [6.199, 11.424, 8.502]], "Se": [[5.872, 12.703, 6.263], [10.533, 4.663, 12.51], [13.405, 2.138, 5.884], [8.84, 6.937, 9.935], [0.484, 12.298, 4.049], [1.158, 8.425, 4.206], [13.691, 11.644, 7.708], [11.387, 0.13, 3.78], [12.905, 2.359, 10.392], [3.81, 10.708, 8.646], [7.159, 7.004, 6.884], [5.365, 2.597, 3.423], [4.696, 3.638, 11.265], [8.534, 2.014, 11.822], [11.102, 9.617, 9.596], [12.03, 12.991, 11.224], [5.052, 5.376, 0.982], [5.628, 13.792, 0.616], [0.845, 5.459, 1.412], [0.34, 7.138, 11.625]], "Te": [[5.917, 10.788, 12.002], [3.44, 6.471, 8.145], [8.448, 1.39, 1.492], [13.706, 7.061, 7.497], [1.983, 0.713, 12.582], [2.805, 8.485, 0.537], [1.446, 11.142, 11.938], [10.933, 5.812, 4.688], [2.474, 0.425, 8.31], [5.898, 0.037, 9.9]]}}, "notes_on_the_results": {"why_null": "Values of tauc_gap_ev that aren't known to be sound are left out. Values of youngs_modulus_gpa, bulk_modulus_gpa and shear_modulus_gpa that aren't known to be sound are left out."}, "run_times": ["melt and quench on a learned NEP in LAMMPS, and an anneal on PET-MAD-S 1.6, 6 runs (100 atoms): 1,473 to 1,589 s each on 4 vCPUs (AMD EPYC).", "r²SCAN+rVV10 relaxation in our DFT code, 6 runs (100 atoms): 62 to 274 s each on 8 vCPUs (AMD EPYC).", "r²SCAN optical spectrum and HSE06 levels in our DFT code, 6 runs (100 atoms): 157 to 441 s each on 16 vCPUs (AMD EPYC, Intel Xeon)."]}